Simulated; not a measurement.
{"formula": "Nb4VB6", "space_group": "Cmmm", "property": "electric field gradients and quadrupole couplings", "method": {"name": "r²SCAN", "program": "dft", "known_error": "In our tests on 74 crystals, none a known magnet or with a U, 83 quadrupole couplings lay typically 10% from the measured ones, but small ones can be far off, and in four salts with nearly degenerate d orbitals Fe's Mössbauer splittings were mostly 1.6 to 3 times too large."}, "notes": ["The gradients are for atoms at rest. Vzz is the tensor's principal value of largest size. A coupling is the size of eQVzz/h, for the isotope's tabulated quadrupole moment Q (Stone, IAEA, INDC(NDS)-0833, 2021). A site's number counts its element's sites in the structure's order.", "The gradients are those of the magnetic state, whose order, uneven filling of the orbitals or slight distortion can give a site a gradient or an asymmetry that the structure's symmetry forbids. Where it makes a site's atoms differ, the largest is given. An NQR line leaves out the hyperfine field of that order, which would split it."], "caution": "Some of these results are doubtful; see the notes after them.", "values": {"sites": {"Nb1": {"Vzz_1e21_V_per_m2": -2.4, "asymmetry": 0.16, "isotope": "93Nb", "quadrupole_coupling_size_MHz": 18.5, "highest_NQR_line_MHz": 3.09}, "Nb2": {"Vzz_1e21_V_per_m2": -2.4, "asymmetry": 0.14, "isotope": "93Nb", "quadrupole_coupling_size_MHz": 18.6, "highest_NQR_line_MHz": 3.09}, "V": {"Vzz_1e21_V_per_m2": -3.88, "asymmetry": 0.38, "isotope": "51V", "quadrupole_coupling_size_MHz": 4.88, "highest_NQR_line_MHz": 1.03}, "B1": {"Vzz_1e21_V_per_m2": -0.28, "asymmetry": 0.4, "Vzz_axis": "along c", "isotope": "11B", "quadrupole_coupling_size_MHz": 0.275, "highest_NQR_line_MHz": 0.141}, "B2": {"Vzz_1e21_V_per_m2": 0.18, "asymmetry": 0.05, "Vzz_axis": "along b", "isotope": "11B", "quadrupole_coupling_size_MHz": 0.172, "highest_NQR_line_MHz": 0.086}, "B3": {"Vzz_1e21_V_per_m2": -0.6, "asymmetry": 0.23, "Vzz_axis": "along b (towards a neighbouring B)", "isotope": "11B", "quadrupole_coupling_size_MHz": 0.592, "highest_NQR_line_MHz": 0.298}}}, "structure": {"cell": {"a": 3.122, "b": 22.594, "c": 3.263}, "sites": [["Nb", "4i", 0, 0.388, 0], ["Nb", "4j", 0, 0.1933, 0.5], ["V", "2a", 0, 0, 0], ["B", "4i", 0, 0.2726, 0], ["B", "4j", 0, 0.0783, 0.5], ["B", "4j", 0, 0.4622, 0.5]], "relaxed_in": "r²SCAN", "starting_structure": "a calculated one from the Open Quantum Materials Database"}, "ground_state": {"method": "r²SCAN", "program": "dft", "energy_above_hull_meV_per_atom": 56, "magnetic_order": "ferromagnetic", "kind_of_order_is_decided_in_this_method": false}, "notes_on_the_results": {"notes": ["By Löwdin's projections, B1's p orbital along the axis of Vzz holds 0.91 electrons, and the two across it 0.85 each on average; B2's p orbital along the axis of Vzz holds 0.89 electrons, and the two across it 0.88 each on average; B3's p orbital along the axis of Vzz holds 0.90 electrons, and the two across it 0.87 each on average. These counts move charge from anions to cations, so they compare only between sites with like neighbours, and to about 0.03 electron. In our tests an imbalance of under 0.2 electron followed the gradient poorly.", "At Nb1, Nb2 and V, a coarser mesh of k-points may change the gradient by up to a quarter, or by 0.04 × 10²¹ V/m² where it is small.", "The remaining notes are on the crystal's structure and ground state.", "DFT often gives a metal weak moments that the real one lacks, so this one's may not be real."]}, "run_times": {"this_property": ["r²SCAN single point with electric field gradients, 2 runs (11 atoms, spin-polarised): 31 s (960 k-points) and 42 s (1,600 k-points) on 16 vCPUs (AMD EPYC).", "r²SCAN single point (11 atoms, 960 k-points, spin-polarised): 43 s on 16 vCPUs (Intel Xeon).", "Together these used 31 vCPU-minutes."]}}